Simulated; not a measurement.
{"formula": "RbPbMoO5", "space_group": "C2/c", "property": "electric field gradients and quadrupole couplings", "method": {"name": "r²SCAN", "program": "dft", "known_error": "In our tests on 74 crystals, 83 quadrupole couplings of various elements lay typically 10% from the measured ones, and within 25% four times in five, though small ones can be far off."}, "notes": ["The gradients are for atoms at rest. Vzz is the tensor's principal value of largest size. A coupling is the size of eQVzz/h, for the isotope's tabulated quadrupole moment Q (Stone, IAEA, INDC(NDS)-0833, 2021). A site's number counts its element's sites in the structure's order.", "Spin–orbit coupling is left out, which can move the gradients at and beside Pb. In our tests it moved some heavy elements' by next to nothing, and Bi's in Bi₂Se₃ by over half.", "We haven't compared a gradient at Pb with measurement, so the known error doesn't cover it."], "caution": "Some of these results are doubtful; see the notes after them.", "structure": {"cell": {"a": 7.783, "b": 10.48, "c": 8.073, "beta": 113.58}, "sites": [["Rb", "4e", 0, 0.3285, 0.25], ["Pb", "4a", 0, 0, 0], ["Mo", "4e", 0, 0.6858, 0.25], ["O", "4e", 0, 0.0573, 0.25], ["O", "8f", 0.0967, 0.2177, 0.6276], ["O", "8f", 0.1734, 0.414, 0.9042]], "relaxed_in": "r²SCAN", "starting_structure": "a calculated one from the Alexandria database"}, "values": {"sites": {"Rb": {"Vzz_1e21_V_per_m2": 4.27, "asymmetry": 0.46, "Vzz_axis": "at 90° to its shortest bond (to O)", "isotope": "87Rb", "quadrupole_coupling_size_MHz": 13.8, "highest_NQR_line_MHz": 7.13}, "Pb": {"Vzz_1e21_V_per_m2": -62.0, "asymmetry": 0.14}, "Mo": {"Vzz_1e21_V_per_m2": 2.37, "asymmetry": 0.01, "isotope": "95Mo", "quadrupole_coupling_size_MHz": 1.26, "highest_NQR_line_MHz": 0.377}, "O1": {"Vzz_1e21_V_per_m2": 20.5, "asymmetry": 0.06, "isotope": "17O", "quadrupole_coupling_size_MHz": 12.7, "highest_NQR_line_MHz": 3.81}, "O2": {"Vzz_1e21_V_per_m2": 3.14, "asymmetry": 0.47, "isotope": "17O", "quadrupole_coupling_size_MHz": 1.95, "highest_NQR_line_MHz": 0.561}, "O3": {"Vzz_1e21_V_per_m2": 2.77, "asymmetry": 0.15, "isotope": "17O", "quadrupole_coupling_size_MHz": 1.72, "highest_NQR_line_MHz": 0.513}}}, "ground_state": {"method": "r²SCAN", "program": "dft", "energy_above_hull_meV_per_atom": 79, "magnetic_order": "none"}, "notes_on_the_results": {"notes": ["At Pb, Mo, O1, O2 and O3, a coarser mesh of k-points may change the gradient by up to a quarter, or by 0.04 × 10²¹ V/m² where it is small.", "The remaining notes are on the crystal's structure and ground state.", "The ground state's bands, in r²SCAN, touch or overlap only slightly, and that functional can close a real gap."]}, "run_times": {"this_property": ["r²SCAN single point with electric field gradients, 2 runs (16 atoms): 19 s (288 k-points) and 39 s (672 k-points) on 16 vCPUs (Intel Xeon)."]}}